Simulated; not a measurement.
{"formula": "RhIrPt6", "space_group": "C2/m", "property": "Bader charges", "method": {"name": "r²SCAN, with Bader's analysis of the density", "program": "our DFT code", "known_error": "In our tests on over 100 crystals, our DFT code's and VASP's mean charges of an element differed by 0.01 e in the median, and by about 0.3 e at most, in perchlorates, where our DFT code's match a calculation with all the electrons."}, "notes": ["A Bader charge is not an oxidation state: in a salt it's usually smaller, and in an alloy it also counts how the atoms share the space.", "Our own script averages the atoms' charges, and gives any maximum of the density on a bond between two like atoms of a non-metal or metalloid to those atoms.", "Electrons between the atoms, as in an electride, count as an atom's unless the density has a maximum there.", "The values leave out spin–orbit coupling.", "The remaining notes are on the crystal's structure and ground state.", "The magnetic orders were compared without spin–orbit coupling, which is strong on Rh, and can change which is lowest.", "r²SCAN can give a metal moments that are too large, or that the real one lacks, and can choose the wrong order."], "values": {"mean_charges_e": {"Rh": 0.29, "Ir": 0.18, "Pt": -0.08}, "mean_basin_volumes_Å3": {"Rh": 13.4, "Ir": 14.9, "Pt": 15.3}}, "structure": {"cell": {"a": 8.769, "b": 3.911, "c": 7.81, "beta": 116.44}, "sites": [["Rh", "2a", 0, 0, 0], ["Ir", "2c", 0, 0, 0.5], ["Pt", "4i", 0.2498, 0, 0.3748], ["Pt", "4i", 0.2498, 0, 0.8752], ["Pt", "4i", 0.4996, 0, 0.2506]], "relaxed_in": "r²SCAN", "starting_structure": "a calculated one from the Alexandria database"}, "ground_state": {"method": "r²SCAN", "program": "our DFT code", "energy_above_hull_meV_per_atom": 35, "magnetic_order": "ferromagnetic"}, "run_times": {"this_property": ["Our DFT code, r²SCAN single point with Bader charges (8 atoms, 800 k-points, spin-polarised): 52 s on 16 vCPUs (AMD EPYC)."]}}